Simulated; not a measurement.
{"formula": "Er3Al5O12", "space_group": "Ia-3d", "property": "the elastic constants, and the bulk, shear and Young's moduli, in a hybrid", "method": {"name": "small strains in a hybrid, starting from the crystal as relaxed in HSEsol", "program": "dft", "run_in": "HSEsol", "as_run": ["The DFT code strained the relaxed crystal in HSEsol. Its stresses are corrected for a coarse k-mesh by runs of r²SCAN."], "in_general": "The crystal is strained slightly along each independent direction, in the hybrid that relaxed it and its own magnetic order. Each cell's atoms are relaxed on a coarse k-mesh, and r²SCAN's change of stress on a fine one corrects for that, except in a magnetic or correlated insulator, or where a strain nearly closes r²SCAN's gap. The moduli are Hill's means at 0 K. The DFT code relaxes the crystal and each strained cell's atoms, and gives the stresses. Our own scripts combine them and fit the constants.", "caveats": ["Our PAW files hold the 4f electrons of Er in the core, as those of a trivalent ion, so its 4f moments and levels are left out unless a method treats that shell by name."]}, "notes": ["The DFT code strained the relaxed crystal in HSEsol. Its stresses are corrected for a coarse k-mesh by runs of r²SCAN."], "structure": {"cell": {"a": 11.846}, "sites": [["Er", "24c", 0.125, 0, 0.25], ["Al", "16a", 0, 0, 0], ["Al", "24d", 0.375, 0, 0.25], ["O", "96h", 0.0299, 0.0522, 0.6493]], "relaxed_in": "HSEsol", "starting_structure": "a measured one from the Crystallography Open Database"}, "values": {"bulk_modulus_in_GPa": 202, "shear_modulus_in_GPa": 120, "Young's_modulus_in_GPa": 300}, "notes_on_the_results": {"notes": ["Elastic constants in GPa (atoms relaxed under strains of about 1%): C₁₁ = 359, C₁₂ = 124, C₄₄ = 121.", "A polycrystal, by Hill's mean: bulk modulus 202 GPa, shear modulus 120 GPa, Young's modulus 300 GPa, Poisson's ratio 0.25.", "Held at HSEsol's lattice and not its own, and with its atoms relaxed, r²SCAN gives a bulk modulus of 213 GPa and a shear modulus of 121 GPa."]}, "run_times": {"this_calculation": ["r²SCAN relaxation in a fixed cell for the elastic constants, 3 runs (80 atoms, 3×3×3 k-mesh): from 25 s (3 steps) to 81 s (5 steps) on 16 vCPUs, summing to 2.9 min.", "HSEsol relaxation in a fixed cell for the elastic constants, 2 runs (80 atoms, 2 k-points): 8.9 min (4 steps) and 12 min (3 steps) on 16 vCPUs.", "r²SCAN single point for the elastic constants, 2 runs (80 atoms, 2 k-points): 12 s each on 4 vCPUs (AMD EPYC).", "r²SCAN single point for the elastic constants, 2 runs (80 atoms, 3×3×3 k-mesh): 19 s each on 16 vCPUs (AMD EPYC).", "Together these used 6.6 vCPU-hours."]}}